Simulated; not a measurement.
{"step": "cyclo[C(C(CH2)(CH3))CHCHC(CH3)CHCH]* → cyclo[C(C(CH2)2)CHCHC(CH3)CHCH]* + H*", "face": "Ru(10-15)", "about": "Part of a network of reactions for the thermal atomic layer deposition of Ru on itself. The slab was cut from the crystal at rev-vdW-DF2's lattice (a = 2.711, c = 4.276 Å), and is 7.2 Å thick, with its lowest 50% of atoms held. It has narrow (0001) terraces, between steps of both close-packed sorts. In rev-vdW-DF2's tests of this slab with Cl, CO and an adatom, a finer k-mesh than the energies' moved an energy of adsorption by up to 0.01 eV (0.6%), a wider cell (where the site was the same) by 0.01 eV (0.6%), and more held layers by 0.13 eV (7.0%), where the percentages are of those energies' mean size.", "method": "Plane-wave PAW DFT in our DFT code. rev-vdW-DF2 made the structures and vibrations, from starts that learned potentials proposed, and r²SCAN+rVV10, optB88-vdW and RPBE are single points on those structures. optB88-vdW is close kin to rev-vdW-DF2, so their agreement shows little, and RPBE has no dispersion, so it binds large fragments too weakly. A star marks what is adsorbed. Each fragment is alone in its cell on a clean face, where a film that grows is crowded and rough. Energies are electronic, with no zero-point energy unless they say so. The slab is Ru100, with its lowest 50 atoms held, in a cell of 1.69 nm² by 25 Å, with a dipole correction. Its k-mesh is 2×2 shifted for structures and 2×2 shifted for energies, which are extrapolated from a Gaussian smearing of 0.2 eV. Each energy had a search for lower electronic states. rev-vdW-DF2's also tested for a magnet, and the other methods have spin only where it found one. Wavenumbers are with the slab held still, so by the reduced mass the stretch of a bond to one of its atoms is too low, by up to about half where that atom is much the lighter. Reactants and products are each at their lowest found, and apart, from runs that aren't among those timed here. Free molecules and solids were relaxed in rev-vdW-DF2 too, in cells and meshes of their own, and each method has one cutoff for them and the slab. Atoms count as bonded within 1.22 times the sum of their covalent radii plus 0.1 Å, and hollows of different stacking aren't told apart.", "search": "The learned potential PET-MAD began 18 scans and 40 guesses with the bonds half made, and refined the lowest, which it also tried at 24 other places. Another learned potential climbed from 32 copies of the lowest tops. DFT tried 3 of the lowest paths, and a lower one may exist. Moves between sites and conformers are taken to be faster than the step. One calculator jumped between all these structures, which is the likely cause of any warning on its trajectory's energy.", "known_errors": ["Against 15 barriers of small molecules on Ru, Rh, Ir and NiAl, derived from measurements (three are those of functionals that match molecular beams, one of them RPBE), the mean absolute error was 0.41 eV (46% of the mean size) in rev-vdW-DF2, 0.50 (55%) in r²SCAN+rVV10, 0.35 (39%) in optB88-vdW and 0.16 (18%) in RPBE. On average rev-vdW-DF2 put the 7 from the gas 0.56 eV (77%) too low, the 5 splittings on the surface 0.29 eV (31%) too low and the 3 recombinations 0.28 eV (22%) too high. In rev-vdW-DF2, 29 differences between them of over 0.2 eV (0.87 on average) were 58% off, and 86% had the right sign. So rev-vdW-DF2 missed our pass mark (0.2 eV and 25%, with differences under 50% off and 85% right in sign). RPBE met it. Trends between faces are barely tested. No measured case had a halogen, a precursor or a large ligand, or was on Mo or a silicide.", "A random 162 steps were searched again on PET-MAD alone, about three times as hard and from another seed. In rev-vdW-DF2 its top was over 0.1 eV lower (about 14% of a typical barrier) in 24, and that much higher in 11. Only 10 of the lower ones were converged saddles that lead to the products, and those were at most 0.5 eV lower.", "As a test of the program alone, VASP made r²SCAN+rVV10 single points on the same structures for 1099 steps of smaller fragments without spin. Its barriers differed from our DFT code's by a mean 0.004 eV (0.6% of their mean size), and by at most 0.03."], "outcome": "The top is a saddle that was converged on DFT's forces, with a negative curvature along its mode. DFT relaxations from its two sides gave the structures before and after it. Those could stop at 0.05 eV/Å, so either may be a shelf and no true minimum.", "top_above_the_reactants_eV": {"rev-vdW-DF2": 0.37, "r²SCAN+rVV10": 0.37, "optB88-vdW": 0.51, "RPBE": 0.77, "range": "0.40 eV, 79% of their mean size (0.14 eV without RPBE)"}, "top_above_the_free_molecule_eV": {"rev-vdW-DF2": -3.64, "r²SCAN+rVV10": -4.19, "optB88-vdW": -3.33, "RPBE": -0.93, "range": "3.26 eV, 108% of their mean size (0.86 eV without RPBE)", "signs": "agree"}, "reaction_energy_eV": {"rev-vdW-DF2": -0.36, "r²SCAN+rVV10": -0.47, "optB88-vdW": -0.2, "RPBE": 0.07, "range": "0.54 eV, 196% of their mean size (0.27 eV without RPBE)", "signs": "differ, but only by RPBE's"}, "rates": {"about": "By transition-state theory, at kT/h over the highest in free energy of the top and the two sides, with no tunnelling, diffusion or count of equivalent paths. Where two fragments meet, a constant is per site, and is to be multiplied by both coverages. The adsorbate's atoms vibrate harmonically on a rigid slab, with imaginary modes and those under 50 cm⁻¹ raised to that, which understates the entropy of what is loosely bound.", "°C": [200, 300, 400], "forward": {"rev-vdW-DF2_zero_point_change_to_the_top_eV": -0.2, "rev-vdW-DF2_prefactor_over_the_top_at_300_°C_per_s": "2.6e+12", "log10_rate_constant_per_s": {"rev-vdW-DF2": [10.5, 10.9, 11.2], "r²SCAN+rVV10": [10.6, 10.9, 11.2], "optB88-vdW": [9.0, 9.7, 10.1], "RPBE": [6.3, 7.4, 8.2], "range": [4.3, 3.5, 3.0], "range_without_RPBE": [1.6, 1.2, 1.1]}}, "backward": {"rev-vdW-DF2_zero_point_change_to_the_top_eV": 0.02, "rev-vdW-DF2_prefactor_over_the_top_at_300_°C_per_s": "7.0e+12", "log10_rate_constant_per_s": {"rev-vdW-DF2": [4.7, 6.2, 7.2], "r²SCAN+rVV10": [3.6, 5.3, 6.4], "optB88-vdW": [5.0, 6.4, 7.4], "RPBE": [5.1, 6.5, 7.4], "range": [1.5, 1.2, 1.0], "range_without_RPBE": [1.4, 1.1, 1.0]}}, "from_the_gas": {"about": "Of an ideal gas that is trapped at every collision, and then either leaves or takes this step, on 15 sites a nm².", "collisions_per_site_and_s_at_10_Pa": [7000.0, 6400.0, 5900.0], "log10_chance_per_collision": {"rev-vdW-DF2": [0.0, 0.0, 0.0], "r²SCAN+rVV10": [0.0, 0.0, 0.0], "optB88-vdW": [0.0, 0.0, 0.0], "RPBE": [0.0, 0.0, 0.0], "range": [0.0, 0.0, 0.0], "range_without_RPBE": [0.0, 0.0, 0.0]}}}, "in_rev-vdW-DF2": {"apart": {"cyclo[C(C(CH2)(CH3))CHCHC(CH3)CHCH]*": "C to 1 Ru (×8)", "cyclo[C(C(CH2)2)CHCHC(CH3)CHCH]*": "C to 2 Ru (×2); C to 1 Ru (×6)", "H*": "H to 2 Ru"}, "along_the_path": {"before": {"eV_against_the_top_on_the_structures_mesh": -0.11, "parting_C5–H7_Å": 1.18, "bonded": "C to 1 Ru (×8); H to 1 Ru"}, "top": {"eV_against_the_top_on_the_structures_mesh": 0.0, "parting_C5–H7_Å": 1.48, "bonded": "C to 1 Ru (×8); H to 1 Ru"}, "after": {"eV_against_the_top_on_the_structures_mesh": -0.54, "parting_C5–H7_Å": 2.59, "bonded": "C to 1 Ru (×9); H to 3 Ru"}}, "at_the_top": {"bonds_to_the_slab_Å": {"C1–Ru(s)": [2.12], "C4–Ru(s)": [2.28], "C5–Ru(s)": [2.25], "H7–Ru(s)": [1.74], "C10–Ru(s)": [2.2], "C12–Ru(s)": [2.41], "C14–Ru(s)": [2.14], "C19–Ru(s)": [2.36], "C21–Ru(s)": [2.22]}, "own_bonds_Å": {"C1–C4": 1.48, "C4–C5": 1.47, "C4–C9": 1.49, "C9–C10": 1.44, "C10–C12": 1.46, "C12–C14": 1.44, "C14–C15": 1.51, "C14–C19": 1.46, "C9–C21": 1.47, "C19–C21": 1.44}, "bader_charge_e": -0.7, "bader_charges_e": {"C1": -0.18, "C4": -0.07, "C5": -0.1, "C9": -0.04, "C10": -0.11, "C12": -0.14, "C14": -0.09, "C15": 0.03, "C19": -0.12, "C21": -0.11}, "work_function_eV": {"clean": 4.87, "with_it": 4.12}, "d_band_centre_of_the_bonded_atoms_when_clean_eV": -1.42, "largest_move_of_a_slab_atom_Å": 0.16, "wavenumbers_cm-1": "767i 67 87 102 145 193 204 226 283 294 312 329 368 380 425 439 450 473 506 558 565 584 643 652 738 770 785 830 839 854 924 933 942 956 1002 1023 1041 1054 1099 1117 1139 1207 1239 1255 1284 1310 1357 1367 1384 1401 1415 1421 1425 1435 1642 2905 2928 2936 2971 2996 2999 3003 3027 3063 3076 3078", "structure_Å": "C1 0.00 0.00 1.59; H2 -1.05 0.30 1.64; H3 0.57 0.49 2.40; C4 0.27 -1.46 1.50; C5 1.52 -1.92 2.10; H6 2.02 -1.19 2.74; H7 2.66 -2.33 1.25; H8 1.51 -2.92 2.55; C9 -0.84 -2.43 1.28; C10 -2.20 -2.01 1.42; H11 -2.40 -0.97 1.71; C12 -3.27 -2.95 1.74; H13 -4.14 -2.52 2.25; C14 -2.98 -4.35 1.98; C15 -3.81 -5.13 2.97; H16 -3.66 -6.21 2.84; H17 -4.88 -4.92 2.86; H18 -3.52 -4.87 4.01; C19 -1.63 -4.79 1.65; H20 -1.32 -5.77 2.04; C21 -0.59 -3.87 1.27; H22 0.44 -4.21 1.40; Ru(s) 0.78 0.96 -0.13; Ru(s) 1.93 -1.46 -0.06; Ru(s) -2.55 -2.28 -0.74; Ru(s) -3.83 -4.55 0.03; Ru(s) -1.23 -4.72 -0.67"}}, "notes": ["Whatever has over nine atoms other than H is in a wider cell than the rest. Each energy is taken against its own cell's clean slab.", "No barrier was sought between the gas and its adsorbed state."], "run_times": ["a search for a fragment's poses with the learned potential PET-MAD (122 atoms): 859 s on 16 vCPUs (AMD EPYC).", "a search for a step's saddles with the learned potential PET-MAD (122 atoms): 2,617 s on 16 vCPUs (Intel Xeon).", "rev-vdW-DF2 search for a saddle and its ends in our DFT code, with the learned potential PET-MAD choosing the steps (122 atoms): 3,416 s on 16 vCPUs (Intel Xeon).", "rev-vdW-DF2 relaxation of a slab in our DFT code (100 atoms): 60 s on 16 vCPUs (AMD EPYC).", "rev-vdW-DF2 single point on a slab in our DFT code, with a search for lower electronic states, 3 runs (100 to 122 atoms): 44 to 2,194 s each on 16 vCPUs (AMD EPYC, Intel Xeon).", "r²SCAN+rVV10 single point on a slab in our DFT code, with a search for lower electronic states, 2 runs (100 to 122 atoms): 226 to 335 s each on 16 vCPUs (AMD EPYC).", "optB88-vdW single point on a slab in our DFT code, with a search for lower electronic states, 2 runs (100 to 122 atoms): 54 to 92 s each on 16 vCPUs (AMD EPYC).", "RPBE single point on a slab in our DFT code, with a search for lower electronic states, 2 runs (100 to 122 atoms): 59 to 73 s each on 16 vCPUs (AMD EPYC, Intel Xeon).", "searches for saddles and their ends with a learned potential, and not DFT (122 atoms): 9 s on one shared H100.", "rev-vdW-DF2 force constants of an adsorbate by finite differences in our DFT code, 4 runs (122 atoms): 1,286 to 4,558 s each on 16 vCPUs (AMD EPYC, Intel Xeon)."]}